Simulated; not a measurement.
{"formula": "Mg3Zr2In3", "space_group": "Pmmm", "property": "optical response and colour of a metal", "method": {"name": "r²SCAN", "program": "dft", "known_error": "In our tests on 21 metals, its reflectance near 633 nm missed the measured one by 4 percentage points in the median, but by 19 to 28 in copper, TiN and AuAl₂, and in an earlier test by 38 in VN."}, "notes": ["The spectrum is that of independent particles, without local fields or spin–orbit coupling. The free electrons' damping isn't calculated, but taken as 0.1 eV. The transitions between bands are smeared by 0.1 eV, and their lifetimes, which would smooth peaks and dips, are left out.", "A reflectance is a flat surface's at normal incidence, and the colour is that of its mirror reflection in daylight. They and ε are means over polarisations. The film is free-standing and has that mean ε, and the sunlight is AM1.5G. The sphere is far smaller than the wavelength, and a value for a range is a mean over photon energy.", "The lowest plasmon is taken as the first energy at which ε₁ rises through zero with an ε₂ under 2, or under 5 if that zero is sharp. The strongest peak of energy loss can lie far higher. Over 8 eV ε₁ often grazes zero, so the plasmon can be many eV wide, and another zero could have counted. Its energy hasn't been tested against measurement."], "caution": "The crystal's structure or ground state is in some doubt; see the notes after the results.", "values": {"unscreened_plasma_energy_of_free_electrons_eV": 4.16, "least_unscreened_plasma_energy_over_polarisations_eV": 3.74, "polarisation_of_plasmon_and_onset": "along a", "lowest_plasmon_eV": 13.2, "interband_onset_eV": null, "reflectance_percent": {"450 nm": 49, "550 nm": 53, "633 nm": 52, "650 nm": 52}, "permittivity_at_633_nm": {"ε1": 4.6, "ε2": 20}, "interband_ε2": {"0.5 eV": 14, "0.75 eV": 15, "1 eV": 19, "1.25 eV": 20, "1.5 eV": 21, "2 eV": 20, "3 eV": 14, "5 eV": 12}, "colour_CIELAB": {"L*": 77, "a*": -1, "b*": 4, "C*": 4}, "sunlight_absorbed_by_an_opaque_piece_percent": 48, "daylight_through_a_10_nm_film_percent": 23, "width_of_hyperbolic_range_eV": 0.0, "absorption_of_a_small_sphere_in_water_um2_per_um3": {"400 to 700 nm": 15, "700 to 1350 nm": 5.4}, "mean_interband_ε2_from_800_to_2500_nm": 18}, "structure": {"cell": {"a": 4.319, "b": 4.419, "c": 8.97}, "sites": [["Mg", "1a", 0, 0, 0], ["Mg", "1c", 0, 0, 0.5], ["Mg", "1f", 0.5, 0.5, 0], ["Zr", "2r", 0, 0.5, 0.2562], ["In", "1h", 0.5, 0.5, 0.5], ["In", "2s", 0.5, 0, 0.2408]], "relaxed_in": "r²SCAN", "starting_structure": "a guess, made by putting other elements into another crystal's structure, and relaxing or resizing it with learned potentials"}, "ground_state": {"method": "r²SCAN", "program": "dft", "energy_above_hull_meV_per_atom": 0, "magnetic_order": "none"}, "notes_on_the_results": {"notes": ["The free electrons' plasma energy is 4.16 eV (4.5 along a, 4.2 along b and 3.7 along c). The plasmon is given for light polarised along a, where the crystal conducts best. That polarisation's ε₁ first rises through zero at 0.88 eV, but with an ε₂ of 24 that is too damped to count as a plasmon. The lowest zero that is sharp, or has little loss, is the plasmon at 13.20 eV.", "Up to 8 eV, the mean ε₂ of the transitions between bands has a local peak of 21 at 1.5 eV. For light polarised along a, the ε₂ of the transitions between bands is already over 1 at 0.3 eV, the lowest energy that is looked at, so no onset is given. A clear window, in which it stays under 1 just above the plasmon, is looked for only where the plasmon lies under 5 eV.", "At 633 nm, by axis, ε is −1.9 + 21i along a, 1.2 + 22i along b and 14 + 18i along c. Depending on the polarisation, it reflects 56% along a, 54% along b and 47% along c, a contrast of 9 points.", "The absorption of a small sphere of it in water has no strong, clear peak between 0.5 and 5 eV, but rises to 45 μm² per μm³ by 5 eV. The sphere's plasmon needs ε₁ near −3.5 and a small ε₂.", "From 3.42 eV to 4.59 eV, ε₁ is negative for one polarisation and positive for another, and that is the widest of several such stretches. But to count as hyperbolic it has to be larger in size than ε₂ in both, and no such range is 0.05 eV wide. Within that stretch it comes nearest at 4.26 eV, where ε is 2.5 + 13i along a, −1.5 + 13i along b and −2.9 + 15i along c.", "The remaining notes are on the crystal's structure and ground state.", "Learned potentials relaxed some other structures of this formula and put them higher, and DFT didn't calculate them, so one may still be lower."]}, "run_times": {"this_property": ["r²SCAN single point with independent-particle optics (8 atoms, 360 k-points, 180-point k-mesh for the optics, 108 bands, k·p interpolation between the k-points): 59 s on 4 vCPUs (AMD EPYC)."]}}